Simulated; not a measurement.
{"formula": "Ta5Ru6Rh", "space_group": "Immm", "property": "relaxed structure and formation energy", "method": {"name": "r²SCAN", "program": "dft", "known_error": "On alloys and other crystals with few anions or none in our tests, it missed measured formation enthalpies by 0.05 eV per atom and volumes by 1.5% on average. Its competing phases and elements may have used any of our builds. Put on one zero, their energies agreed within 0.13 meV per atom in nine of ten, but about one magnetic run in fifty ended in another state."}, "notes": ["A learned potential took the relaxation's first steps, and DFT finished it. No distortion of lower symmetry was looked for, except any that an order of spins or orbitals brings, so the crystal may be unstable against one.", "The values with spin–orbit coupling rest on a further run, with no atom moved. All the others leave it out.", "The hull is built from a list of measured and predicted phases of these elements, in the same method. Most of those were relaxed by a learned potential and then loosely by DFT, which in a few left the potential's cell as it was.", "In our tests the cohesive energies of 22 transition metals missed by 0.4 eV per atom on average, and a compound carries its elements' errors in proportion.", "The states at the Fermi level are averaged over about 0.1 eV.", "A label such as Ta1 counts that element's sites, in the structure's order.", "The formation energy is relative to bcc Ta, hcp Ru and fcc Rh.", "Our list of phases has no other structure of this formula, so none was compared."], "values": {"formation_energy_eV_per_atom": -0.41, "energy_above_hull_meV_per_atom": 31, "cohesive_energy_eV_per_atom": 7.33, "band_gap_eV": 0.0, "states_at_fermi_level_per_eV_per_atom": 0.51, "unenhanced_sommerfeld_coefficient_mJ_per_K2_per_mol_of_atoms": 1.21, "density_g_per_cm3": 14.47, "volume_Å3_per_atom": 15.43, "magnetic_order": "none", "formation_energy_with_spin_orbit_eV_per_atom": -0.417, "band_gap_with_spin_orbit_eV": 0.0, "states_at_fermi_level_with_spin_orbit_per_eV_per_atom": 0.51, "dimensions_of_bonding": 3, "is_polar": false, "nearest_neighbours_Å": {"Ta–Ru": 2.6, "Ta–Rh": 2.77}, "neighbours": {"Ta1": "8 Ru (4 at 2.60 and 4 at 2.67 Å) and 4 Ta at 3.14 Å", "Ta2": "8 Ru (2 at 2.63, 4 at 2.84 and 2 at 2.90 Å), 2 Rh at 2.77 Å and 5 Ta (2 at 3.11, 2 at 3.47 and 1 at 3.56 Å)", "Ta3": "8 Ru (2 at 2.65, 4 at 2.66 and 2 at 2.75 Å) and 6 Ta (2 at 3.11, 2 at 3.14 and 2 at 3.47 Å)", "Ru1": "6 Ta (2 at 2.60, 2 at 2.63 and 2 at 2.75 Å), 2 Rh at 2.87 Å and 5 Ru (1 at 2.99 and 4 at 3.02 Å)", "Ru2": "7 Ta at 2.65 to 2.90 Å, 1 Rh at 2.82 Å and 5 Ru (2 at 2.98, 2 at 3.02 and 1 at 3.17 Å)", "Rh": "4 Ta at 2.77 Å and 8 Ru (4 at 2.82 and 4 at 2.87 Å) [cuboctahedron]"}, "lowest_mixture_of_other_formulas": [{"formula": "Ta3Ru5", "space_group": "Pbam", "share_of_atoms": 0.444, "formation_energy_eV_per_atom": -0.401, "structure_is_by_analogy": true}, {"formula": "TaRu", "space_group": "P2/m", "share_of_atoms": 0.444, "formation_energy_eV_per_atom": -0.429, "structure_is_from": "our own calculations"}, {"formula": "TaRh3", "space_group": "Pm-3m", "share_of_atoms": 0.111, "formation_energy_eV_per_atom": -0.649, "structure_is_from": "the Materials Project"}], "energy_above_that_mixture_meV_per_atom": 31}, "structure": {"cell": {"a": 4.253, "b": 6.854, "c": 12.707}, "sites": [["Ta", "2a", 0, 0, 0], ["Ta", "4i", 0, 0, 0.36], ["Ta", "4j", 0.5, 0, 0.1816], ["Ru", "4h", 0, 0.282, 0.5], ["Ru", "8l", 0, 0.2315, 0.1686], ["Rh", "2d", 0.5, 0, 0.5]], "relaxed_in": "r²SCAN", "before_relaxation": {"source": "a calculated one from the Alexandria database", "space_group": "Immm", "cell": {"a": 4.27, "b": 6.937, "c": 12.774}, "sites": [["Ta", "2a", 0, 0, 0], ["Ta", "4i", 0, 0, 0.3601], ["Ta", "4j", 0.5, 0, 0.1819], ["Ru", "4h", 0, 0.2818, 0.5], ["Ru", "8l", 0, 0.2322, 0.1686], ["Rh", "2d", 0.5, 0, 0.5]]}}, "notes_on_the_results": {"notes": ["The relaxed crystal is itself among the listed phases, one from Alexandria.", "No lower state came from starting with parallel or opposed spins."]}, "run_times": {"relaxation_and_ground_state": ["The learned potential PET-MAD, first guess at the structure, which DFT may not use (12 atoms): 12 s on 4 vCPUs (AMD EPYC).", "r²SCAN single point, 8 runs (12 atoms): from 13 s (192 k-points, light settings) to 29 s (480 k-points) on 4 vCPUs (AMD EPYC), summing to 2.7 min.", "r²SCAN single point, 4 runs (24 atoms, spin-polarised, light settings): from 23 s (96 k-points) to 32 s (128 k-points) on 16 vCPUs (AMD EPYC), summing to 1.8 min.", "r²SCAN relaxation, 2 runs (12 atoms): 13 s (192 k-points, 7 steps) and 22 s (480 k-points, 4 steps) on 16 vCPUs (AMD EPYC).", "r²SCAN single point with band energies (12 atoms, 243 k-points, bands at 192 k-points): 20 s on 16 vCPUs (AMD EPYC).", "r²SCAN single point with density of states (12 atoms, 135 k-points, 1,080-point k-mesh for the density of states): 14 s on 16 vCPUs (AMD EPYC).", "r²SCAN+SOC single point with density of states (12 atoms, 135 k-points, 1,080-point k-mesh for the density of states): 46 s on 16 vCPUs (AMD EPYC).", "Together these used 71 vCPU-minutes."]}}